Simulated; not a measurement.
{"formula": "C21H14N2O3", "space_group": "P2_1", "property": "orbital make-up of the electronic states", "method": {"name": "r²SCAN+rVV10, with Löwdin's projections of the states", "program": "our DFT code", "known_error": "In our tests on 61 crystals, our DFT code and VASP agreed within 0.05 eV on a centre and 1 point on a share nine times in ten, but another choice of orbitals often changes a share by 10 to 60% of itself, and typically moves a centre by 0.1 eV, or by 0.3 for an early metal's d and 0.7 for a metal's p."}, "notes": ["Our DFT code projects the states on free atoms' orbitals, made orthogonal by Löwdin's method, and our own script averages over energy, so counts and shares are approximate.", "A shell's centre is the mean energy of the middle 80% of its filled states, over all its element's atoms, and its marks are the means around their 10% and 90% points. Its count includes its share of the bonds, so a formally empty shell has one too.", "Energies are from the valence-band top, and states are counted down to −12 eV. A shell may have gaps between its marks, so its centre is a mean and needn't be a level. Weight in a distant band can pull a mark far out, and the centre too.", "The shares of the highest filled and the lowest empty state are means over any states that are degenerate with them. Those within 0.3 eV can differ, since a flatter band nearby can outweigh that state.", "The rest of the states lies in shells that aren't named, such as most elements' outer s, or in no orbital, as between the atoms.", "The remaining notes are on the crystal's structure and ground state.", "In a crystal of molecules, the gap in r²SCAN+rVV10 was typically 35 to 45% narrower than by G₀W₀ in our tests."], "caution": "Some of these results are doubtful; see the notes after them.", "structure": {"cell": {"a": 8.784, "b": 5.861, "c": 15.215, "beta": 95.23}, "sites": [["C", "2a", 0.0027, -0.026, 0.3742], ["C", "2a", 0.017, 0.6236, 0.6967], ["C", "2a", 0.059, 0.3313, 0.3045], ["C", "2a", 0.0566, 0.3849, 0.8258], ["C", "2a", 0.1004, 0.0344, 0.4476], ["C", "2a", 0.1101, 0.1602, 0.963], ["C", "2a", 0.143, 0.3462, 0.9101], ["C", "2a", 0.1547, 0.392, 0.3786], ["C", "2a", 0.1764, 0.2431, 0.4498], ["C", "2a", 0.1952, 0.1264, 0.043], ["C", "2a", 0.2382, 0.6926, 0.8061], ["C", "2a", 0.2608, 0.5, 0.9383], ["C", "2a", 0.3065, 0.8579, 0.748], ["C", "2a", 0.3097, 0.2828, 0.0723], ["C", "2a", 0.3215, 0.8157, 0.6589], ["C", "2a", 0.3412, 0.4687, 0.0214], ["C", "2a", 0.3763, 0.0507, 0.7899], ["C", "2a", 0.3827, 0.9493, 0.3073], ["C", "2a", 0.4061, 0.9609, 0.6086], ["C", "2a", 0.457, 0.1926, 0.7396], ["C", "2a", 0.4717, 0.1494, 0.6509], ["H", "2a", 0.0197, 0.0431, 0.9395], ["H", "2a", 0.0442, 0.4454, 0.2483], ["H", "2a", 0.0566, 0.3114, 0.6286], ["H", "2a", 0.1162, 0.9185, 0.5032], ["H", "2a", 0.1759, -0.0225, 0.0827], ["H", "2a", 0.213, 0.5551, 0.3802], ["H", "2a", 0.2526, 0.2895, 0.5071], ["H", "2a", 0.2722, 0.6631, 0.6279], ["H", "2a", 0.2636, 0.8996, 0.2907], ["H", "2a", 0.3669, 0.0799, 0.8592], ["H", "2a", 0.3776, 0.2537, 0.1344], ["H", "2a", 0.3965, 0.1302, 0.3217], ["H", "2a", 0.42, 0.9249, 0.54], ["H", "2a", 0.4309, 0.5893, 0.0419], ["O", "2a", 0.0597, 0.7808, 0.201], ["O", "2a", 0.4455, 0.8193, 0.3832], ["O", "2a", 0.4702, 0.8905, 0.2357], ["N", "2a", 0.1128, 0.5611, 0.7747], ["N", "2a", 0.3054, 0.6713, 0.8851]], "relaxed_in": "r²SCAN+rVV10", "starting_structure": "a measured one from the Crystallography Open Database"}, "values": {"filled_shells": {"C 2p": {"electrons_per_atom": 2.7, "centre_eV": -5.31, "lower_mark_eV": -9.9, "upper_mark_eV": -1.4}, "H 1s": {"electrons_per_atom": 0.7, "centre_eV": -6.1, "lower_mark_eV": -10.0, "upper_mark_eV": -3.5}, "O 2p": {"electrons_per_atom": 4.4, "centre_eV": -4.65, "lower_mark_eV": -9.0, "upper_mark_eV": -1.0}, "N 2p": {"electrons_per_atom": 3.5, "centre_eV": -4.93, "lower_mark_eV": -10.8, "upper_mark_eV": -1.0}}, "shares_within_0.3_eV_of_the_valence_band_top_percent": {"C 2p": 60, "O 2p": 29, "N 2p": 6, "H 1s": 4, "the rest": 2}, "shares_within_0.3_eV_of_the_conduction_band_bottom_percent": {"C 2p": 79, "N 2p": 10, "O 2p": 6, "the rest": 4}, "shares_of_the_highest_filled_state_percent": {"C 2p": 60, "O 2p": 31, "N 2p": 4, "H 1s": 4, "the rest": 2}, "shares_of_the_lowest_empty_state_percent": {"C 2p": 81, "N 2p": 11, "O 2p": 3, "the rest": 5}}, "ground_state": {"method": "r²SCAN+rVV10", "program": "our DFT code", "energy_above_hull_meV_per_atom": 241, "magnetic_order": "none"}, "notes_on_the_results": {"notes": ["What a shell has below the lowest energy that is counted, as in the 2s bands of N, O and F, is left out, so its count can be short. That limit may run through a band here, so the marks and centres of N 2p may depend on it.", "The remaining notes are on the crystal's structure and ground state.", "Its volume ends 6% smaller than in the measured structure from which it began. The calculation leaves out thermal and zero-point expansion."]}, "run_times": {"this_property": ["Our DFT code, r²SCAN+rVV10 single point with density of states (80 atoms, 45 k-points, 280-point k-mesh for the density of states): 3.8 min on 16 vCPUs (AMD EPYC)."]}}